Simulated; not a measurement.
{"formula": "La4VOSe6", "space_group": "P6_3mc", "property": "spontaneous polarisation and its reversal", "method": {"name": "r²SCAN, by the Berry phase along a path from a relaxed non-polar structure, at 0 K", "program": "The DFT code, with our own scripts for that structure, the path, the branch and the barrier", "known_error": "In our tests on 22 ferroelectric phases, the polarisation at 0 K was typically 28% from the one measured at finite temperature and usually too high, by half or more in all five with barriers under 5 meV per atom. At worst it was 6.6 times the measured one in SrBi₂Ta₂O₉ and 3.5 times in Sn₂P₂S₆, or 1.9 and 2.3 times other published values, which we took up only after seeing those misses. No measurement tests the barrier or the field."}, "notes": ["The polarisation by this route is the change from the reference, a non-polar structure halfway to the reversed crystal, on the one branch that the Berry phase follows over 8 points of a path from there to the crystal, which are interpolated and not relaxed. It is the charge that this route carries, and one that moves other atoms, or turns whole molecules, can give another size or the opposite sign.", "The reference was relaxed with its symmetry held, and is given with its own axes, origin and order of sites.", "The shifts of the crystal's sites run from the reference to the crystal, and are measured from the mean of the O atoms.", "The reference is the top of the path. Another route could be easier.", "The ideal field comes from the path's steepest slope of the energy against the polarisation, with the whole crystal turning over at once. Real crystals switch at far lower fields, by moving the walls between domains, if they don't break down first.", "Of six far references that were found, DFT was given only the two that a learned potential, PET-OMat, chose after relaxing each itself. No value here is the potential's.", "References were sought only in the cell of the crystal's magnetic order. An antipolar order that needs a larger cell wasn't tried, and could lie far lower, even below the crystal.", "The remaining notes are on the crystal's structure and ground state.", "r²SCAN can choose the wrong magnetic order, or give one to a crystal that really has none."], "caution": "Some of these results are doubtful; see the notes after them.", "structure": {"cell": {"a": 9.794, "c": 7.067}, "sites": [["La", "2b", "1/3", "2/3", 0], ["La", "6c", 0.1992, 0.8008, 0.4525], ["V", "2a", 0, 0, 0.3021], ["O", "2b", "1/3", "2/3", 0.335], ["Se", "6c", 0.1207, 0.8793, 0.0565], ["Se", "6c", 0.4704, 0.5296, 0.739]], "relaxed_in": "r²SCAN", "starting_structure": "a guess, made by putting other elements into another crystal's structure, and relaxing or resizing it with learned potentials"}, "values": {"spontaneous_polarisation_μC_per_cm2": null, "switching_barrier_upper_bound_meV_per_atom": 141, "polar_well_depth_upper_bound_meV_per_atom": 141, "ideal_switching_field_upper_bound_MV_per_cm": 126, "polarisation_by_this_route_μC_per_cm2": 12.9, "its_components_along_the_axes_μC_per_cm2": {"c": -12.9}, "quanta_between_branches_μC_per_cm2": {"c": 19.3}, "shifts_along_the_polarisation_Å": {"La1": -1.17, "La2": -0.83, "V": -1.53, "O": 0.0, "Se1": -1.57, "Se2": -1.09}, "reference_band_gap_eV": 0.63, "reference_energy_above_the_crystal_meV_per_atom": 141, "reference_structure": {"space_group": "P6_3/mmc", "cell": {"a": 9.74, "c": 7.182}, "sites": [["La", "2c", "1/3", "2/3", 0.25], ["La", "6h", 0.801, 0.602, 0.25], ["V", "2a", 0, 0, 0], ["O", "2d", "1/3", "2/3", 0.75], ["Se", "6g", 0.5, 0, 0], ["Se", "6h", 0.1228, 0.2456, 0.25]]}}, "ground_state": {"method": "r²SCAN", "program": "dft", "energy_above_hull_meV_per_atom": 0, "magnetic_order": "antiferromagnetic"}, "notes_on_the_results": {"notes": ["Those differ slightly, which adds to the error of any difference between the runs, and can by itself fail a check.", "The polarisation is given as this route's and not as the crystal's, since the route carries so little charge for its barrier that a field is unlikely to drive it.", "The path has a gap at every point that was calculated.", "The search went on to far references, which take a large shear, or a shift of over 1.2 Å for some atom or 0.56 Å as a root mean square. Their paths' values are printed only for comparison, since a real crystal may well not switch by so long a route.", "A far one, in space group Cmcm, lies 309 meV per atom above the crystal. Its unrelaxed path's barrier is 309 meV per atom, and it carries 32.2 μC/cm².", "A far one, in space group P222_1, lies 501 meV per atom above the crystal. Its unrelaxed path's barrier is 501 meV per atom, and it carries 32.2 μC/cm².", "The remaining notes are on the crystal's structure and ground state.", "Without a U, the gap in r²SCAN of a compound with moments on an open d shell can be several times too narrow."]}, "run_times": {"this_property": ["r²SCAN relaxation, 5 runs (48 atoms, spin-polarised): from 35 s (8 k-points, 5 steps) to 3.0 min (8 k-points, 11 steps) on 16 vCPUs (Intel Xeon), summing to 7.0 min.", "r²SCAN single point, 3 runs (48 atoms, spin-polarised): from 48 s (36 k-points) to 96 s (45 k-points) on 16 vCPUs (Intel Xeon), summing to 4.0 min.", "r²SCAN single point with band energies, 7 runs (48 atoms, spin-polarised): from 99 s (36 k-points, bands at 13 k-points) to 7.7 min (36 k-points, bands at 58 k-points) on 16 vCPUs, summing to 29 min.", "r²SCAN single point with Berry-phase polarisation, 29 runs (48 atoms, spin-polarised): from 44 s (24 k-points) to 5.3 min (36 k-points) on 16 vCPUs (Intel Xeon), summing to 59 min.", "The learned potential PET-OMat, screening of polarisation-switching paths (48 atoms, 6 paths): 50 s on 4 vCPUs (Intel Xeon).", "r²SCAN relaxation, with its SCF unconverged (48 atoms, 8 k-points, spin-polarised, 2 steps): 12 min on 16 vCPUs (Intel Xeon).", "r²SCAN relaxation (48 atoms, 8 k-points, spin-polarised, 15 steps): 2.9 h on 16 vCPUs (Intel Xeon).", "Together these used 77 vCPU-hours."]}}